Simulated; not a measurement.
{"formula": "Zr3ON", "space_group": "R-3", "property": "orbital make-up of the electronic states", "method": {"name": "r²SCAN, with Löwdin's projections of the states", "program": "our DFT code", "known_error": "In our tests on 61 crystals, our DFT code and VASP agreed within 0.05 eV on a centre and 1 point on a share nine times in ten, but another choice of orbitals often changes a share by 10 to 60% of itself, and typically moves a centre by 0.1 eV, or by 0.3 for an early metal's d and 0.7 for a metal's p."}, "notes": ["Our DFT code projects the states on free atoms' orbitals, made orthogonal by Löwdin's method, and our own script averages over energy, so counts and shares are approximate.", "A shell's centre is the mean energy of the middle 80% of its filled states, over all its element's atoms, and its marks are the means around their 10% and 90% points. Its count includes its share of the bonds, so a formally empty shell has one too.", "What a shell has below the lowest energy that is counted, as in the 2s bands of N, O and F, is left out, so its count can be short.", "Energies are from the Fermi level, and states are counted down to −12 eV. A shell may have gaps between its marks, so its centre is a mean and needn't be a level. Weight in a distant band can pull a mark far out, and the centre too.", "Densities of states are of both spins, and are converged to about 5%, except beside narrow peaks and in dips. Those at the Fermi level are averaged over about 0.1 eV, so beside a steep edge they take in its tail.", "The rest of the states lies in shells that aren't named, such as most elements' outer s, or in no orbital, as between the atoms. Most metals' empty p shells aren't projected on, so their neighbours' counts and shares take in part of that weight."], "values": {"filled_shells": {"Zr 4d": {"electrons_per_atom": 2.7, "centre_eV": -2.5, "lower_mark_eV": -6.6, "upper_mark_eV": -0.5}, "O 2p": {"electrons_per_atom": 4.9, "centre_eV": -6.93, "lower_mark_eV": -7.5, "upper_mark_eV": -5.1}, "N 2p": {"electrons_per_atom": 4.1, "centre_eV": -4.93, "lower_mark_eV": -5.9, "upper_mark_eV": -3.9}}, "states_at_the_fermi_level_per_eV_per_atom": 0.5, "mean_states_per_eV_per_atom_in_ranges_from_the_fermi_level": {"−1.5 to 0 eV": 0.57, "−0.3 to 0 eV": 0.4, "0 to 0.3 eV": 0.48, "0 to 1.5 eV": 0.38}, "shares_at_the_fermi_level_percent": {"Zr 4d": 80, "N 2p": 6, "O 2p": 5, "the rest": 10}, "states_at_the_fermi_level_per_eV_per_atom_of_its_element": {"Zr 4d": 0.66, "O 2p": 0.11, "N 2p": 0.14}}, "structure": {"cell": {"a": 5.642, "c": 15.699}, "sites": [["Zr", "18f", 0.0034, 0.3406, 0.4183], ["O", "6c", 0, 0, 0.3386], ["N", "6c", 0, 0, 0.1629]], "relaxed_in": "r²SCAN", "starting_structure": "a calculated one from the Alexandria database"}, "ground_state": {"method": "r²SCAN", "program": "our DFT code", "energy_above_hull_meV_per_atom": 38, "magnetic_order": "none"}, "notes_on_the_results": {"notes": ["Within 1.5 eV of the Fermi level the density of states, per eV and atom and averaged over about 0.1 eV, is highest (0.76) at the lower end of that range. Within 1.5 eV of the Fermi level it is lowest (0.16) at +0.60 eV."]}, "run_times": {"this_property": ["Our DFT code, r²SCAN single point with density of states (10 atoms, 8×8×8 k-mesh, 14×14×14 k-mesh for the density of states): 28 s on 16 vCPUs (Intel Xeon)."]}}